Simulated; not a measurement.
{"formula": "ZrO2", "space_group": "P2_1/c", "property": "point defect", "of": {"defect": "B on Zr's site"}, "method": {"name": "HSE06 supercell at one k-point, with the atoms relaxed from where r²SCAN left them after a search in PBEsol, and corrected for its size, with r²SCAN's changes of energy in a larger supercell of 144 atoms", "program": "VASP 6.6.1, with our DFT code for the band gap and the permittivities, and pydefect 0.10.1 for the correction", "known_error": "This sort of defect wasn't checked systematically, but donors' levels deeper than 0.1 eV were 0.3 eV from measured ones on average, and anion vacancies' 0.5 eV; it binds localised holes less deeply than our study in r²SCAN, by up to 2 eV in the widest gaps; those tests had no larger supercell and no relaxation in the hybrid. This method failed a later check on impurities of many sorts, though it would have passed without the cases in Ge. It missed 11 of 52 measured levels, and we allowed at most a fifth. With each missed one put at a band edge, it was off by 17% of the gap on average, and a guess of mid-gap by 24%. That leaves out 54 more, which it hadn't settled or hadn't been run for. Of the 33 in hosts other than Ge it missed 2, and was off by 9%, against that guess's 24%."}, "notes": ["Charges from +3 to −1 were calculated, in a supercell of 72 atoms whose images lie 9.6 Å apart. There, at one mean-value k-point, away from Γ, VASP relaxed 59 defect structures with PBEsol, and then, with r²SCAN, the best at each charge that the defect held. A relaxation stops, often at its first step in the second functional, once it is predicted to gain under 4 meV more in the first or 8 meV in the second, and that gain is counted. One that runs out of steps may have up to 50 meV left. The size correction (after Kumagai and Oba) uses a static permittivity of 17 to 23 by axis.", "Each charge's spin was chosen at a k-point that splits degenerate levels, and in PBEsol unless another came close there, so a higher one may be the true one. Only the nearest neighbours are listed, so longer bonds may be left out.", "The remaining notes are on the crystal's structure and ground state.", "The gap in r²SCAN is typically 20 to 30% too narrow, by our tests."], "caution": "Some of these results are doubtful; see the notes after them.", "structure": {"cell": {"a": 5.154, "b": 5.225, "c": 5.332, "beta": 99.41}, "sites": [["Zr", "4e", 0.2239, 0.0422, 0.2903], ["O", "4e", 0.0503, 0.7427, 0.5222], ["O", "4e", 0.4313, 0.1674, 0.6551]], "relaxed_in": "r²SCAN", "starting_structure": "a measured one from the Crystallography Open Database"}, "values": {"host_band_gap_eV": 5.26, "stable_charges": null, "transition_levels": [{"charges": "+3/-1", "above_valence_band_eV": null, "below_conduction_band_eV": null}]}, "ground_state": {"method": "r²SCAN", "program": "our DFT code", "energy_above_hull_meV_per_atom": 0, "magnetic_order": "none"}, "notes_on_the_results": {"notes": ["VASP then relaxed the perfect cell and six of the defect's structures in HSE06, on the same lattice. The perfect cell's atoms moved by up to 0.01 Å, which gained 0.03 eV, and the defect's structures were given the same moves beforehand. The valence-band top is the perfect cell's highest level, moved by r²SCAN's step from its k-point to the true top. The gap of 5.26 eV is HSE06's by our DFT code on r²SCAN's structure, plus the 0.05 eV by which relaxing widened it at the cell's k-point.", "The study in r²SCAN has these doubts. The closed shell at a charge of +1 came out unstable beside a stable open one, from whose structure it wasn't started. So a lower form or spin of it may have been missed, and its energy and levels aren't settled. By this method a hole also traps itself in the perfect crystal, by 0.38 eV, so no more than the rest of its depth binds it to the defect. The hybrid started only from its structures, so a level beside a charge of +1 isn't settled here either.", "With r²SCAN, VASP also relaxed the states that are stable or nearly so in a larger supercell, of 144 atoms whose images lie 12.5 Å apart, and corrected them likewise. That changed their energies by +0.13 eV at +2, +0.11 eV at +1, +0.04 eV at 0 and +0.08 eV at −1. HSE06 wasn't run in that cell, and its energies at those charges are given the same changes.", "As the Fermi level rises through the gap, the defect's charge seems to go from +3 to −1. (+3/−1) isn't settled, and came out 0.96 eV above the valence-band top and 4.29 eV below the conduction-band bottom. It takes more than one electron at once (negative U), and there the charge +2 lies 0.20 eV higher, +1 lies 0.11 eV higher and 0 lies 0.03 eV higher.", "Counting from the valence-band top, the study from r²SCAN's energies, in HSE06's gap of 5.21 eV on r²SCAN's structure, has (+2/0) unsettled at 0.74 eV; (0/−1) at 1.04 eV. That study's energy at a charge of 0 isn't plain r²SCAN's, whose self-interaction tends to spread a carrier. The trapped hole's energy is taken from its orbital, as calculated in the same structure without that carrier. Not all of that study's levels are settled.", "At a charge of −1, it has 3 O at 1.37 to 1.40 Å, where Zr had 7 O at 2.05 to 2.27 Å (of which 4 O are now 3.16 to 3.37 Å away), and lies 1.3 Å off the site. At a charge of +3, with two unpaired electrons and 89% of the atoms' spin on two O, it has 3 O at 1.37 to 1.41 Å, where Zr had 7 O at 2.05 to 2.27 Å (of which 4 O are now 2.92 to 3.37 Å away), and lies 1.4 Å off the site, and 2 O atoms have moved 0.7 to 0.9 Å off their sites, and two O have formed a bond of 1.21 Å.", "At a charge of +1 it can rearrange, but the best such structure that was found misses being stable by 0.11 eV where it comes nearest: it has 3 O at 1.39 Å, where Zr had 7 O at 2.05 to 2.27 Å (of which 4 O are now 2.68 to 3.38 Å away), and lies 1.3 Å off the site, and one O atom has moved 1.2 Å off its site, and two O have formed a bond of 1.47 Å.", "The defect's own relaxation in HSE06 gained 0.28 eV at +3, 0.04 eV at +2, 0.02 eV at +1, 0.02 eV at 0 and 0.01 eV at −1. With self-interaction taken out, the study in r²SCAN traps a hole 1.04 eV from the valence-band top, at a charge of 0. Methods can differ by half an eV or more on such a carrier, even on one structure.", "The following capture's numbers are only for information, and aren't settled, since one of its two states isn't counted as stable. At a charge of 0 the defect can capture an electron from the conduction-band bottom, which frees 4.32 eV. The atoms then move, by 2.5 amu^½ Å in mass-weighted distance, and give 1.54 eV to phonons, so the emission peaks at 2.79 eV. Of that relaxation, 0.29 eV is the correction for the cell's size, mostly for the ions' polarisation beyond it. The motion and its forces are only those within the cell. By the forces that set off that motion, the phonons' mean energy is 61 meV, and so the Huang–Rhys factor is 25. That makes the band 0.72 eV wide at half its height in the cold, and 0.79 eV at 300 K. The two states' parabolas cross 1.3 eV up, which is the classical barrier to capture without light. Any error in HSE06's gap passes into these energies. This capture is at the level (0/−1), 0.93 eV above the valence-band top and 4.32 eV below the conduction-band bottom. That isn't among the levels above, since the state at a charge of 0 misses being stable by 0.03 eV where it comes nearest. In that state, with one unpaired electron and 88% of the atoms' spin on two O, it has 3 O at 1.37 to 1.40 Å, where Zr had 7 O at 2.05 to 2.27 Å (of which 4 O are now 3.14 to 3.41 Å away), and lies 1.3 Å off the site.", "HSE06 often makes so wide a gap too narrow, by a few tenths of an eV or, in the widest, by over 2 eV, so levels may lie further from one edge or both than is given, and one just inside the true gap may be missed.", "This defect has no settled list of stable charges in r²SCAN, HSE06 or DD-RSH-CAM, so the functionals aren't compared on those, or on whether it has donor or acceptor levels. The one level that can be compared is (0/−1): r²SCAN and DD-RSH-CAM put it 20% and 28% of the way up their gaps, and differ by 8% of the gap. Levels that aren't settled in r²SCAN, HSE06 or DD-RSH-CAM are left out of this comparison, and the functionals may differ more on those. These results aren't independent: each hybrid starts from r²SCAN's structures and spins and tries no other charge, and r²SCAN takes HSE06's band edges.", "Across a series of dopants on Zr's site in this crystal, r²SCAN, HSE06 and DD-RSH-CAM mostly agree on the trend of the levels that all three give as values. Among 13 dopants, 30 pairs of those levels have the same charges and lie at least 5% of the gap apart in some functional, and all three put 29 of these pairs in the same order. That leaves out any level that one of them doesn't settle, on which they may agree less. On whether a dopant can turn positive, negative, both or neither anywhere in the gap, they agree for 10 of the 10 whose stable charges all three give."]}, "run_times": {"this_property": ["Our DFT code, r²SCAN single point (12 atoms, 72 k-points): 8 s on 4 vCPUs (AMD EPYC).", "Our DFT code, HSE06 single point with band energies (12 atoms, 40 k-points, bands at 5 k-points): 29 s on 16 vCPUs (AMD EPYC).", "Our DFT code, r²SCAN single point with band energies (12 atoms, 126 k-points, bands at 4 k-points): 7 s on 4 vCPUs (AMD EPYC).", "Our DFT code, r²SCAN DFPT Γ-point phonons, permittivity and Born charges with their ground state (12 atoms, 72 k-points, further k-points of its own for the field's response): 28 s on 16 vCPUs (Intel Xeon).", "pydefect, finite-size charge corrections, 77 runs: 1 to 4 s each on 4 vCPUs (AMD EPYC), summing to 2.9 min.", "Its runs, timed or not, include those on the perfect crystal, and the semilocal search for the defect's structures."]}}